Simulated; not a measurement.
{"formula": "Ni3Pd3Pt", "space_group": "R-3", "property": "band gap", "method": {"name": "HSE06, without phonons or spin–orbit coupling", "program": "dft", "known_error": "In our tests HSE06 closed several narrow gaps, of up to 0.3 eV, and an optical one of 0.75 eV. A zero can also be false where the real crystal has a lower symmetry."}, "notes": ["The remaining notes are on the crystal's structure and ground state.", "r²SCAN can give a metal moments that are too large, or that the real one lacks, and can choose the wrong order."], "structure": {"cell": {"a": 7.033, "c": 13.064}, "sites": [["Ni", "18f", 0.0494, 0.23, 0.4191], ["Pd", "18f", 0.0361, 0.2399, 0.915], ["Pt", "6c", 0, 0, 0.2602]], "relaxed_in": "r²SCAN", "starting_structure": "a calculated one from the Alexandria database"}, "values": {"band_gap_eV": 0.0}, "ground_state": {"method": "r²SCAN", "program": "dft", "energy_above_hull_meV_per_atom": 36, "band_gap_eV": 0.0, "band_gap_with_spin_orbit_eV": 0.0, "magnetic_order": "ferromagnetic"}, "notes_on_the_results": {"notes": ["Neither spin has a gap at the Fermi level in HSE06.", "HSE06's result is from a start with a U on the d or f orbitals (but none in the result), which ends 18 meV per atom below the usual start, with no atom moved."]}, "run_times": {"this_property": ["HSE06 single point with band energies, 2 runs (14 atoms, 80 k-points, bands at 9 k-points, spin-polarised): 4.5 min each on 16 vCPUs (Intel Xeon).", "HSE06 single point (14 atoms, 80 k-points, spin-polarised): 2.8 min on 16 vCPUs (Intel Xeon).", "Together these used 3.2 vCPU-hours."]}}